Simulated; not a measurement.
{"formula": "Ba3Pd4Bi2As2", "space_group": "P-3m1", "property": "Bader charges", "method": {"name": "r²SCAN+rVV10, with Bader's analysis of the density", "program": "our DFT code", "known_error": "In our tests on over 100 crystals, our DFT code's and VASP's mean charges of an element differed by 0.01 e in the median, and by about 0.3 e at most, in perchlorates, where our DFT code's match a calculation with all the electrons."}, "notes": ["Sites are numbered by element in the order of the structure's list, and are given only where an element's atoms differ by 0.05 e or more.", "A Bader charge is not an oxidation state: in a salt it's usually smaller, and in an alloy it also counts how the atoms share the space.", "Our own script averages the atoms' charges, and gives any maximum of the density on a bond between two like atoms of a non-metal or metalloid to those atoms.", "Electrons between the atoms, as in an electride, count as an atom's unless the density has a maximum there.", "The values leave out spin–orbit coupling."], "values": {"mean_charges_e": {"Ba": 1.28, "Pd": -0.5, "Bi": -0.02, "As": -0.9}, "charges_of_unlike_sites_e": {"Ba1": 1.32, "Ba2": 1.26, "Pd1": -0.56, "Pd2": -0.44}, "mean_basin_volumes_Å3": {"Ba": 27.5, "Pd": 24.2, "Bi": 32.2, "As": 27.7}}, "structure": {"cell": {"a": 4.444, "c": 17.486}, "sites": [["Ba", "1a", 0, 0, 0], ["Ba", "2c", 0, 0, 0.2542], ["Pd", "2d", "1/3", "2/3", 0.1313], ["Pd", "2d", "1/3", "2/3", 0.5524], ["Bi", "2d", "1/3", "2/3", 0.4004], ["As", "2d", "1/3", "2/3", 0.8672]], "relaxed_in": "r²SCAN+rVV10", "starting_structure": "a calculated one from the Alexandria database"}, "ground_state": {"method": "r²SCAN+rVV10", "program": "our DFT code", "energy_above_hull_meV_per_atom": 95, "magnetic_order": "none"}, "run_times": {"this_property": ["Our DFT code, r²SCAN+rVV10 single point with Bader charges (11 atoms, 363 k-points): 12 s on 16 vCPUs (AMD EPYC)."]}}